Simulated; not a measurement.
{"formula": "PbS", "space_group": "Fm-3m", "property": "a dopant's or impurity's charge states, levels and formation energy", "of": {"defect": "Ge on Pb's site"}, "series": ["Guests on Pb's site in PbS (Fm-3m)", "Ge on Pb's site in different crystals"], "results": {"r²SCAN+rVV10": {"method": {"name": "r²SCAN+rVV10 supercell at one k-point, searched from several starting structures in PBEsol, corrected for its size, and set against HSE06's band edges, with the energies of the states that are stable or nearly so from a larger supercell of 128 atoms at four k-points", "program": "VASP 6.6.1 for the supercells and the alignment of the band edges, and our DFT code for the host's permittivities, gap in HSE06 and competing phases, with our own scripts for the search, the relaxations and the size correction", "known_error": "As it's run here, against 16 measured levels of s and p elements on a site (12 in Si or Ge), this method was 0.09 eV off on average, or 7% of the gap (34% at worst), where guessing mid-gap is 31% off. That passed our mark. It gave no value for 2 more. For impurities of all sorts it missed our pass mark in Ge, since it lacked over a fifth of the levels and it often mistook the change from one guest to another: 29 levels were 24% of the gap off on average, and mostly too high. The tests of the method as it's run here weren't blind: the calculation, and our rules for which values count, were refined after results on those cases had been seen, though nothing was fitted to them. Formation energies were checked only for 8 interstitial 3d metals in Si, and were 0.43 eV (16%) from measured ones on average, and mostly too low.", "formation_energies": "They are VASP's, all lowered by 0.02 eV, which is our DFT code's difference from it on single points at a charge of 0, each with its own elements. That is because VASP's PAW files here are lighter."}, "values": {"host_band_gap_in_HSE06_eV": 0.8, "stable_charges": [0], "transition_levels": [], "formation_energy_with_fermi_level_at_valence_band_top_eV": {"0": 0.54}, "formation_energy_with_fermi_level_in_mid_gap_eV": 0.54, "growth_for_these_energies": {"favours_the_defect": "most", "chemical_potentials_from_elements_at_0_K_eV": {"Ge": 0.0, "Pb": -0.63}, "in_equilibrium_with": ["elemental Ge", "solid Pb₂GeS₄ from the Materials Project"]}}, "bader_charges": {"method": "Bader's partition of r²SCAN+rVV10's density in our DFT code, on VASP's structures and spins, in units of e. They are usually much smaller than formal charges.", "by_the_cell's_charge": {"0": {"guest": 0.88, "atom_that_it_replaces": 1.06, "nearest_neighbours": [{"element": "S", "count": 3, "mean_charge": -1.02, "in_the_perfect_crystal": -1.06}]}}}, "second_code": {"method": "Our DFT code repeated the stable states in r²SCAN+rVV10 as single points on VASP's structures and spins, with its own PAW files and its own energies of the elements. It then searched each for a lower electronic state, with the spin free and the atoms held. The structures, the band edges, any change in a larger supercell and any hydrogen-like estimate are taken from the first calculation, so those aren't checked.", "formation_energy_from_the_elements_in_mid_gap": {"VASP_eV": 1.18, "dft_eV": 1.16, "difference_as_percent": -1.6}, "search_by_charge": {"0": "It found no state more than 0.05 eV lower."}}}, "HSE06": {"method": {"name": "HSE06 supercell at one k-point, with the atoms relaxed from where r²SCAN+rVV10 left them after a search in PBEsol, and corrected for its size, with r²SCAN+rVV10's changes of energy in a larger supercell of 128 atoms at four k-points", "program": "Our DFT code, after the semilocal runs in VASP 6.6.1, with our own scripts for the search, the relaxations and the size correction", "known_error": "As it's run here, against 18 measured levels of s and p elements on a site (13 in Si or Ge), this method was 0.08 eV off on average, or 9% of the gap (36% at worst), and mostly too high, where guessing mid-gap is 32% off. That passed our mark. For impurities of all sorts it missed our pass mark in Ge, since it lacked over a fifth of the levels and it often mistook the change from one guest to another: 30 levels were 24% of the gap off on average, and mostly too high. The tests of the method as it's run here weren't blind: the calculation, and our rules for which values count, were refined after results on those cases had been seen, though nothing was fitted to them."}, "values": {"host_band_gap_eV": 0.8, "stable_charges": [0], "transition_levels": []}}, "DD-RSH-CAM": {"method": {"name": "DD-RSH-CAM supercell at one k-point, with the atoms relaxed from where r²SCAN+rVV10 left them after a search in PBEsol, and corrected for its size, with r²SCAN+rVV10's changes of energy in a larger supercell of 128 atoms at four k-points", "program": "Our DFT code, after the semilocal runs in VASP 6.6.1, with our own scripts for the search, the relaxations and the size correction", "known_error": "As it's run here, against 16 measured levels of s and p elements on a site (13 in Si or Ge), this method was 0.10 eV off on average, or 10% of the gap (42% at worst), and mostly too high, where guessing mid-gap is 31% off. That passed our mark. It gave no value for 2 more. For impurities of all sorts it missed our pass mark in Ge, since it lacked over a fifth of the levels and it often mistook the change from one guest to another: 30 levels were 23% of the gap off on average, and mostly too high. The tests of the method as it's run here weren't blind: the calculation, and our rules for which values count, were refined after results on those cases had been seen, though nothing was fitted to them."}, "values": {"host_band_gap_eV": 0.59, "stable_charges": [0], "transition_levels": []}}}, "agreement": "The functionals r²SCAN+rVV10, HSE06 and DD-RSH-CAM agree that this defect stays neutral, with no donor or acceptor level. These results aren't independent: the hybrids start from r²SCAN+rVV10's structures and spins, or from each other's, and try no other charge, and r²SCAN+rVV10 takes HSE06's band edges.", "formation_energy_from_the_elements_in_mid_gap": {"about": "The guest comes from its element at 0 K, and any atom that it replaces returns to its own, so no compound limits their chemical potentials. The Fermi level is in the middle of HSE06's gap, and each method has its own lowest charge there. The elements have r²SCAN's structures and magnetic orders in each method, but for weak moments and moves worth under 0.05 eV, and any change that r²SCAN found in a larger supercell is added in each. Unless it's noted otherwise, the r²SCAN and rev-vdW-DF2 values are VASP's, shifted by our DFT code's difference from it on single points in r²SCAN. The HSE06 value comes from the same code and supercells as its levels, with no dispersion forces. The rev-vdW-DF2 value comes from single points in VASP on r²SCAN's structures and spins, at each charge within 0.5 eV of the lowest in r²SCAN. HSE06's and rev-vdW-DF2's formation energies haven't been checked against measurements.", "r²SCAN+rVV10": {"program": "VASP, shifted towards our DFT code", "charge": 0, "energy_eV": 1.16}, "HSE06": {"program": "our DFT code", "charge": 0, "energy_eV": 0.92, "by_charge_with_fermi_level_at_valence_band_top_eV": {"0": 0.92}}, "rev-vdW-DF2": {"program": "VASP, shifted towards our DFT code", "charge": 0, "energy_eV": 0.77}, "agreement": {"on_the_sign": "they agree", "spread_eV": 0.39, "spread_as_percent_of_the_mean_size": 41}}, "explaining_quantities": {"about": "These are for the first supercell, and the charges that came out stable, except those whose energy is only an estimate. Each functional relaxes from the last one's structure, and stops once it's predicted to gain under 8 meV more (16 in r²SCAN, after its first step), so distances may be a few hundredths of an Å off its own minimum, or still the last one's. One k-point can split bonds that should be equal, by as much as 6% for a soft centre in a narrow gap, and so a splitting of that size doesn't show a real distortion. A guest's move off its site may be false too. Orbitals are Kohn–Sham ones at the supercell's one k-point, which misses the band edges, and count from that functional's own valence-band top with no correction for the cell's charge, so they aren't transition levels. The nearest atoms needn't all be bonded.", "host_band_edges_on_r²SCAN+rVV10's_structure_with_the_mean_potentials_aligned": {"r²SCAN+rVV10": {"valence_band_top_eV": 0.0, "conduction_band_bottom_eV": 0.6}, "HSE06": {"valence_band_top_eV": -0.15, "conduction_band_bottom_eV": 0.66}}, "host_static_permittivity_in_r²SCAN_principal_values": [217.1, 217.1, 217.1], "r²SCAN+rVV10": {"moments_and_shares": "within VASP's atomic spheres", "nearest_atoms_of_the_replaced_atom_Å": {"S": [2.97, 2.97, 2.97, 2.97, 2.97, 2.97]}, "by_charge": {"0": {"no_atom_moved_in_this_functional": true, "nearest_atoms_Å": {"S": [2.51, 2.51, 2.53, 3.24, 3.28, 3.31]}, "guest_off_its_site_Å": 0.33, "largest_move_of_a_host_atom_Å": 0.31, "the_cell's_moment_μB": 0, "highest_filled_orbital": {"eV": -0.39, "percent_on_the_guest": 5}, "lowest_empty_orbital": {"eV": 0.96, "percent_on_the_guest": 4}}}}, "HSE06": {"moments_and_shares": "Hirshfeld's and Voronoi's, in our DFT code", "nearest_atoms_of_the_replaced_atom_Å": {"S": [2.97, 2.97, 2.97, 2.97, 2.97, 2.97]}, "by_charge": {"0": {"nearest_atoms_Å": {"S": [2.46, 2.46, 2.48, 3.32, 3.34, 3.35]}, "guest_off_its_site_Å": 0.34, "largest_move_of_a_host_atom_Å": 0.35, "the_cell's_moment_μB": 0, "highest_filled_orbital": {"eV": -0.44, "percent_on_the_guest": 6}, "lowest_empty_orbital": {"eV": 1.21, "percent_on_the_guest": 2}}}}, "DD-RSH-CAM": {"moments_and_shares": "Hirshfeld's and Voronoi's, in our DFT code", "nearest_atoms_of_the_replaced_atom_Å": {"S": [2.97, 2.97, 2.97, 2.97, 2.97, 2.97]}, "by_charge": {"0": {"nearest_atoms_Å": {"S": [2.49, 2.49, 2.51, 3.25, 3.3, 3.31]}, "guest_off_its_site_Å": 0.32, "largest_move_of_a_host_atom_Å": 0.34, "the_cell's_moment_μB": 0, "highest_filled_orbital": {"eV": -0.49, "percent_on_the_guest": 5}, "lowest_empty_orbital": {"eV": 1.01, "percent_on_the_guest": 2}}}}}, "structure": {"host": {"relaxed_in": "r²SCAN+rVV10", "relaxed_by": "our DFT code", "cell": {"a": 5.942}, "sites": [["Pb", "4a", 0, 0, 0], ["S", "4b", 0.5, 0.5, 0.5]], "starting_structure": "a measured one from the Crystallography Open Database"}, "defect_in_r²SCAN+rVV10": {"supercell_vectors_Å": [[8.913, 0.0, -8.913], [0.0, 8.913, -8.913], [8.913, 8.913, 0.0]], "the_16_nearest_atoms_from_the_guest_by_charge_Å": {"0": [["S", -0.22, -0.12, 2.5], ["S", 2.5, -0.12, -0.23], ["S", -0.23, 2.51, -0.24], ["S", -0.25, -3.21, -0.27], ["S", -3.26, -0.16, -0.25], ["S", -0.23, -0.16, -3.29], ["Pb", -0.14, 2.86, 2.81], ["Pb", 2.84, -0.13, 2.83], ["Pb", 2.83, 2.86, -0.16], ["Pb", -0.14, -3.11, 2.77], ["Pb", -3.1, -0.14, 2.78], ["Pb", 2.79, -3.11, -0.16], ["Pb", 2.79, -0.14, -3.12], ["Pb", -3.11, 2.8, -0.17], ["Pb", -0.15, 2.79, -3.14], ["Pb", -3.07, -0.14, -3.09]]}}}, "notes": {"on all the methods": ["Charges from +2 to −2 were calculated, in a supercell of 54 atoms whose images lie 12.6 Å apart. There, at one mean-value k-point, away from Γ, VASP relaxed 28 defect structures with PBEsol, and then, with r²SCAN+rVV10, the best at each charge that the defect held. A relaxation stops, often at its first step in the second functional, once it is predicted to gain under 4 meV more in the first or 8 meV in the second (16 after its first step), and that gain is counted. One that runs out of steps may have up to 50 meV left. The size correction (after Kumagai and Oba) uses a static permittivity of over 200. Of the structures in PBEsol, 12 began from random distortions, at a charge of 0. Where PBEsol left other forms near the best there, the lowest few were relaxed in r²SCAN+rVV10 too. That stage found no clearly lower state that is counted. Since the first supercell's size can decide between close structures, one more of them, at a charge of 0, was relaxed in r²SCAN+rVV10 in a larger one too. No clearly lower state came of that.", "An electron that might trap itself beside it wasn't sought.", "Only the nearest neighbours are listed, so longer bonds may be left out.", "Every value leaves out spin–orbit coupling, which in r²SCAN+rVV10 narrows the host's gap by 0.48 eV (82%).", "The host was relaxed with its symmetry kept. On a coarser k-mesh that both codes took, VASP's gap with the supercell's PAW files differs from our DFT code's in HSE06 by +0.011 eV (+1.4%), and in DD-RSH-CAM by +0.051 eV (+8.7%). The conduction-band bottom is set by our DFT code's gap, so depths below it from VASP's cells would change by as much against VASP's own.", "DD-RSH-CAM's share of exact exchange comes from the electronic permittivity in r²SCAN, and wasn't made self-consistent. Fitted to the screening in the random-phase approximation on r²SCAN's bands, its inverse range is 1.22 Å⁻¹.", "Spin–orbit coupling closes the host's gap in r²SCAN, or nearly does, and may invert its bands, so that gap's change may understate how far the edges move.", "The search can still miss a lower structure. In 91 settled defects of a random sample, twelve further random starting structures at each charge that they held lowered the least energy at some Fermi level by over 0.1 eV in 11, in r²SCAN's first supercell. The median of those falls was 0.4 eV (17% of the gap), and the largest 1.9 eV. Counting unstable charges too, 27 of 424 states fell by over 0.1 eV. This record's values include no such further random structures.", "To scale any error here, 0.1 eV is 12% of this crystal's gap in HSE06. The tests and other runs of ours that the methods' notes cite mostly used earlier builds of the programs."], "on r²SCAN+rVV10": ["Aligned by the mean electrostatic potential, HSE06's valence-band top lies 0.15 eV below r²SCAN+rVV10's, and its conduction-band bottom 0.06 eV above r²SCAN+rVV10's, whose gap is 0.60 eV with the supercell's settings. Unless it is said below, a deep level stays put while those edges move, so its depth changes by that edge's shift.", "With r²SCAN+rVV10, VASP also relaxed the states that are stable or nearly so in a larger supercell, of 128 atoms whose images lie 16.8 Å apart, and corrected them likewise. That changed their energies by +0.15 eV at 0. In that cell they and the perfect crystal were last relaxed with four k-points in place of one, which by itself changed their energies by up to 0.01 eV. The results include those changes, while the structures are the first cell's. Any other charge takes the change of the nearest one that was repeated. Counting from the valence-band top, the first cell alone gave no level in the gap. A still larger cell might move the formation energy by up to as much again, either way.", "The defect is neutral at every Fermi level, with no level in the gap.", "At a charge of 0, it has 3 S at 2.52 Å, where Pb had 6 S at 2.97 Å (of which 3 S are now 3.24 to 3.31 Å away), and lies 0.3 Å off the site.", "With the Fermi level at the valence-band top, the formation energy is 1.98 eV at a charge of +2. By these runs that charge is never stable, and in a larger cell the defect may not keep it.", "The chemical potentials rest on energies at 0 K in r²SCAN+rVV10, by our DFT code, of the elements, the host and any competing phases, each relaxed within its symmetry and searched for lower magnetic states in small cells. Those phases were picked from lists of known and predicted crystals by earlier calculations and learned potentials' estimates, so one may have been missed. Unmeasured cells that seem to be only the host with a little of the guest weren't counted."], "on HSE06": ["Our DFT code then relaxed the perfect cell and two of the defect's structures in HSE06, on the same lattice but without dispersion forces. The perfect cell's atoms hardly moved. The valence-band top is the perfect cell's highest level, moved by HSE06's step from its k-point to the true top, and the gap of 0.8 eV is HSE06's by our DFT code.", "At each structure's end our DFT code searched for a lower electronic state, with the net spin free. The atoms were held in that search, so it can miss a state that is lower only once they have moved. For the states that count it found none more than 0.03 eV lower.", "With r²SCAN+rVV10, VASP also relaxed the states that are stable or nearly so in a larger supercell, of 128 atoms whose images lie 16.8 Å apart, and corrected them likewise. That changed their energies by +0.15 eV at 0. In that cell they and the perfect crystal were last relaxed with four k-points in place of one, which by itself changed their energies by up to 0.01 eV. HSE06 wasn't run in that cell, and its energies at those charges are given the same changes. Any other charge takes the change of the nearest one that was repeated.", "The defect is neutral at every Fermi level, with no level found in the gap. No positive state was found to be stable in the gap. No negative state was found to be stable in the gap.", "Counting from the valence-band top, the study from r²SCAN+rVV10's energies, in the same gap, has no level in the gap.", "At a charge of 0, it has 3 S at 2.47 Å, where Pb had 6 S at 2.97 Å (of which 3 S are now 3.32 to 3.35 Å away), and lies 0.3 Å off the site.", "The defect's own relaxation in HSE06 gained 0.03 eV at +2 and 0.02 eV at 0."], "on DD-RSH-CAM": ["Our DFT code then relaxed the perfect cell and two of the defect's structures in DD-RSH-CAM, on the same lattice but without dispersion forces. The perfect cell's atoms hardly moved. The valence-band top is the perfect cell's highest level, moved by DD-RSH-CAM's step from its k-point to the true top, and the gap of 0.6 eV is DD-RSH-CAM's by our DFT code. DD-RSH-CAM's share of exact exchange falls from 100% at short range to 7% at long range, which is the inverse of the crystal's electronic permittivity, and is half way between at 0.4 Å.", "At each structure's end our DFT code searched for a lower electronic state, with the net spin free. The atoms were held in that search, so it can miss a state that is lower only once they have moved. For the states that count it found none more than 0.03 eV lower.", "With r²SCAN+rVV10, VASP also relaxed the states that are stable or nearly so in a larger supercell, of 128 atoms whose images lie 16.8 Å apart, and corrected them likewise. That changed their energies by +0.15 eV at 0. In that cell they and the perfect crystal were last relaxed with four k-points in place of one, which by itself changed their energies by up to 0.01 eV. DD-RSH-CAM wasn't run in that cell, and its energies at those charges are given the same changes. Any other charge takes the change of the nearest one that was repeated.", "The defect is neutral at every Fermi level, with no level found in the gap. No positive state was found to be stable in the gap. No negative state was found to be stable in the gap.", "Counting from the valence-band top, the study from r²SCAN+rVV10's energies, in HSE06's gap of 0.8 eV, has no level in the gap.", "At a charge of 0, it has 3 S at 2.49 Å, where Pb had 6 S at 2.97 Å (of which 3 S are now 3.25 to 3.31 Å away), and lies 0.3 Å off the site.", "The defect's own relaxation in DD-RSH-CAM gained 0.02 eV at +2 and 0.02 eV at 0."]}, "run_times": ["HSE06 single point, with a search for lower states, in our DFT code (54 atoms): 236 s on 8 vCPUs (AMD EPYC).", "HSE06 relaxation, with a search for lower states, in our DFT code, 3 runs (54 atoms): 85 to 246 s each on 8 vCPUs (AMD EPYC).", "HSE06 band edges of the host in our DFT code (2 atoms): 5 s on 16 vCPUs (AMD EPYC).", "DD-RSH-CAM single point, with a search for lower states, in our DFT code (54 atoms): 211 s on 8 vCPUs (AMD EPYC).", "DD-RSH-CAM relaxation, with a search for lower states, in our DFT code, 3 runs (54 atoms): 161 to 463 s each on 8 vCPUs (AMD EPYC).", "DD-RSH-CAM band edges of the host in our DFT code (2 atoms): 6 s on 16 vCPUs (AMD EPYC).", "HSE06 single point of a reference in our DFT code, 2 runs (1 to 2 atoms): 15 to 16 s each on 8 vCPUs (AMD EPYC).", "r²SCAN+rVV10 single point, with a search for lower states, in our DFT code, 2 runs (54 atoms): 82 to 108 s each on 8 vCPUs (Intel Xeon).", "r²SCAN+rVV10 single point of a reference in our DFT code, 2 runs (1 to 2 atoms): 3 to 5 s each on 8 vCPUs (AMD EPYC, Intel Xeon)."]}